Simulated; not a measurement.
{"material": "amorphous Y₇₀Al₁₁Zr₁₀Hf₉ oxide", "nominal_atomic_percent": {"Al": 4.24, "Hf": 3.47, "O": 61.46, "Y": 26.97, "Zr": 3.85}, "how_its_cells_were_made": "The learned potential PET-MAD-S 1.6 cooled 6 melts of about 101 atoms (starting temperature 3400 to 4300 K) at 75 to 94 K/ps, with its pressure corrected to DFT's, to 45% of their starting temperature, and then to 300 K in a few ps. VASP, in r²SCAN+rVV10 without spin, then relaxed each glass's atoms and volume at 0 K. Springs kept the hot anions from pairing. So fast a quench leaves more disorder than a real glass has, and the composition may really crystallise or unmix.", "cell": "Number 6 of 6. One cell's values scatter about the glass's.", "atoms_in_the_cell": {"Al": 5, "Hf": 4, "O": 62, "Y": 27, "Zr": 3}, "structure": {"method": "A learned potential's quench, last relaxed in r²SCAN+rVV10 by our DFT code.", "cubic_cell_side_angstrom": 11.166, "positions_angstrom": {"Al": [[8.74, 0.01, 0.17], [1.08, 2.36, 7.44], [1.53, 1.87, 10.67], [8.75, 10.1, 6.8], [7.9, 5.95, 4.29]], "Hf": [[5.77, 1.62, 5.75], [4.19, 2.96, 0.4], [5.59, 8.51, 8.32], [1.99, 5.09, 5.7]], "O": [[8.62, 9.14, 5.36], [10.52, 10.88, 4.16], [8.22, 7.52, 0.16], [1.48, 6.87, 6.68], [5.41, 7.93, 6.44], [8.02, 2.06, 1.63], [4.66, 9.48, 0.8], [1.46, 6.12, 9.63], [7.12, 10.58, 0.45], [1.2, 1.24, 8.88], [6.84, 7.23, 9.12], [5.53, 10.98, 4.68], [7.97, 4.91, 1.23], [2.78, 6.39, 4.27], [7.31, 1.9, 4.32], [5.16, 1.32, 7.63], [2.02, 0.56, 3.4], [5.14, 8.21, 3.25], [8.4, 4.19, 9.52], [7.48, 9.44, 7.86], [5.39, 6.71, 0.75], [3.54, 4.54, 10.71], [2.57, 9.17, 4.34], [10.6, 2.35, 4.4], [4.51, 2.78, 4.96], [10.34, 9.68, 7.54], [8.66, 0.67, 6.97], [2.09, 9.16, 1.62], [11.05, 5.22, 5.51], [3.87, 5.52, 6.51], [3.29, 1.38, 10.36], [1.77, 3.99, 7.5], [0.5, 0.77, 0.38], [0.5, 3.31, 10.27], [10.81, 3.29, 1.84], [9.68, 10.07, 10.24], [8.78, 1.38, 10.16], [9.62, 10.86, 1.7], [5.66, 4.63, 8.68], [11.04, 8.32, 4.5], [2.62, 6.47, 1.46], [8.78, 4.43, 4.02], [10.5, 2.68, 7.53], [1.76, 3.88, 4.08], [10.35, 5.49, 11.06], [0.03, 5.83, 2.45], [6.99, 3.22, 6.6], [1.91, 1.2, 6.42], [4.81, 3.85, 2.15], [6.23, 5.44, 4.11], [2.35, 9.58, 7.11], [5.87, 2.34, 10.67], [3.95, 7.41, 8.92], [2.28, 2.76, 1.17], [7.53, 9.69, 3.01], [8.43, 7.19, 3.18], [4.75, 10.11, 9.11], [8.03, 6.35, 5.98], [10.21, 6.98, 8.29], [4.73, 0.99, 1.92], [10.52, 8.3, 1.78], [1.73, 9.2, 10.09]], "Y": [[6.87, 2.7, 8.78], [3.34, 5.27, 8.69], [6.55, 8.48, 1.39], [10.21, 0.61, 8.7], [1.34, 7.6, 2.99], [7.01, 3.63, 2.81], [6.74, 5.59, 10.5], [6.46, 8.99, 4.81], [10.79, 4.85, 8.9], [8.78, 8.29, 9.29], [6.88, 0.53, 2.64], [0.36, 9.81, 0.44], [3.16, 0.24, 8.16], [5.17, 0.13, 10.87], [4.45, 6.07, 2.72], [1.3, 4.85, 0.59], [10.12, 7.18, 6.07], [9.01, 2.52, 5.78], [3.64, 10.18, 2.74], [3.27, 7.88, 5.89], [3.3, 7.94, 11.12], [6.06, 5.28, 6.56], [3.19, 2.4, 3.32], [1.21, 10.59, 5.28], [11.11, 1.18, 2.57], [1.09, 8.12, 8.41], [9.29, 3.27, 0.22]], "Zr": [[10.87, 4.19, 3.68], [9.46, 6.48, 1.4], [9.56, 9.34, 3.38]]}}, "density": {"method": "The volume that VASP's r²SCAN+rVV10 gave after the learned potential's quench.", "known_error": "It was 4% from the measured density (root mean square) in 45 oxide glasses and dense films.", "g_per_cm3": 5.38}, "thermal_conductivity": {"method": "Calculated by the harmonic theory of Allen and Feldman, in r²SCAN+rVV10 without spin, by our plane-wave PAW DFT code. That relaxed the cell's atoms again at its volume, to 0.003 eV/Å, and found its force constants by perturbation theory, at 500 eV and Γ. They were interpolated to 4×4×4 wavevectors, with the long-ranged forces of the Born charges. A mode's diffusivity sums its couplings to the others by the heat flux, and we gave that sum's delta function a Gaussian's standard deviation of 1 meV, which is four spacings of the lower half of the modes. The modes have Bose–Einstein statistics, and the structure is frozen at every temperature. Anharmonicity, the long free paths of sound waves, any electrons' heat and a film's interfaces are left out.", "known_error": "It usually reads low, and it failed its check on films. For about 55 bulk oxide glasses at room temperature, it gave a median 0.8 of the measured value, and 0.65 to 1.1 for eight in ten. About a quarter of those were measured as diffusivities, which we multiplied by our own heat capacities. For 19 oxide and nitride films the median was 0.8 too, but that range was 0.5 to 1.6, and it predicted the changes between one laboratory's films no better than assuming none. In–Zn and In–Ga–Zn oxides read 0.45 to 0.75, and no oxide of Hf or Zr could be checked. Other temperatures are nearly unchecked, and the cold values can be much lower still, as Si₃N₄'s was at 100 K.", "at_300_k_w_per_m_k": 0.87, "along_x_y_and_z_at_300_k_w_per_m_k": [0.849, 0.879, 0.881], "by_temperature_w_per_m_k": {"100 K": 0.454, "150 K": 0.624, "200 K": 0.739, "250 K": 0.817, "300 K": 0.87, "400 K": 0.933, "500 K": 0.968, "600 K": 0.988}}, "dielectric_response": {"method": "Perturbation theory in r²SCAN+rVV10 by our DFT code, on a shifted 2×2×2 mesh, with the ions' part from the harmonic modes at Γ. One soft mode can dominate that part in a cell.", "known_error": "These weren't themselves checked against measurements. In 356 oxide cells both constants were a median 2% above those of a method in VASP, whose static constant erred by about 25% against measured oxides. That one was 1.6 to 1.8 times too high for five of nine films with much La or Zr, and only 0.4 to 0.6 of the four highest measured constants, those of Nb₂O₅, SrTa₂O₆, LaLuO₃ and a bismuth borate.", "electronic_dielectric_constant": 3.85, "static_dielectric_constant": 18.7, "mean_born_charges_e": {"Al": 2.73, "Hf": 4.49, "O": -2.37, "Y": 3.73, "Zr": 4.87}}, "run_times": ["r²SCAN+rVV10 relaxation, perturbation theory with a field and Allen–Feldman sums in our DFT code (101 atoms): 672 s on 16 vCPUs (AMD EPYC)."]}